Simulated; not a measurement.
{"formula": "NiGa2O4", "space_group": "Imma", "property": "relaxed structure and formation energy", "method": {"name": "r²SCAN+U (U = 2.4 eV on Ni)", "program": "dft", "known_error": "On oxides and halides with a U in our tests, it missed measured formation enthalpies by 0.03 eV per atom and volumes by 1% on average. Its competing phases and elements may have used any of our builds. Put on one zero, their energies agreed within 0.13 meV per atom in nine of ten, but about one magnetic run in fifty ended in another state."}, "notes": ["A learned potential took the relaxation's first steps, and DFT finished it. No distortion of lower symmetry was looked for, except any that an order of spins or orbitals brings, so the crystal may be unstable against one.", "The hull is built from a list of measured and predicted phases of these elements, in the same method. Most of those were relaxed by a learned potential and then loosely by DFT, which in a few left the potential's cell as it was.", "The energies of the metals with a U, and of O₂, F₂ and Cl₂, each have a shift that is fitted to measured formation enthalpies.", "A label such as Ga1 counts that element's sites, in the structure's order.", "The formation energy is relative to Ni's fitted energy, α-Ga and O₂'s fitted energy.", "Its gap is called direct or indirect in the zone of the magnetic cell, which is twice as large as the crystal's primitive cell and folds its bands.", "In our tests on oxides of divalent Mn or Ni, the gap in r²SCAN with a U was mostly too narrow, by up to 1.8 eV.", "r²SCAN+U can choose the wrong magnetic order, or give one to a crystal that really has none.", "With a U, an order of the d orbitals can distort a crystal far more than it really does."], "caution": "Some of these results are doubtful; see the notes after them.", "structure": {"cell": {"a": 5.865, "b": 6.04, "c": 8.178}, "sites": [["Ni", "4e", 0, 0.25, 0.6334], ["Ga", "4a", 0, 0, 0], ["Ga", "4c", 0.25, 0.25, 0.25], ["O", "8h", 0, 0.0306, 0.2413], ["O", "8i", 0.2259, 0.25, 0.0069]], "relaxed_in": "r²SCAN+U (U = 2.4 eV on Ni)", "before_relaxation": {"source": "a calculated one from the Materials Project", "space_group": "I4_1/amd", "origin_choice": 2, "cell": {"a": 5.897, "c": 8.64}, "sites": [["Ni", "4a", 0, 0.75, 0.125], ["Ga", "8d", 0, 0, 0.5], ["O", "16h", 0, 0.0174, 0.2666]]}}, "values": {"formation_energy_eV_per_atom": -1.853, "energy_above_hull_meV_per_atom": 97, "band_gap_eV": 2.69, "gap_is_direct": false, "least_direct_gap_eV": 2.82, "density_g_per_cm3": 6.01, "volume_Å3_per_atom": 10.35, "magnetic_order": "antiferromagnetic", "kind_of_order_is_decided_in_this_method": true, "net_moment_μB_per_formula_unit": 0.0, "dimensions_of_bonding": 3, "is_polar": false, "nearest_neighbours_Å": {"Ni–O": 1.97, "Ga–O": 1.98}, "neighbours": {"Ni": "4 O (2 at 1.97 and 2 at 1.98 Å) [NiO₄ tetrahedron, angles 107 to 118°]", "Ga1": "6 O (2 at 1.98 and 4 at 2.01 Å) [GaO₆ octahedron, angles 82 to 98°]", "Ga2": "6 O (4 at 1.98 and 2 at 1.99 Å) [GaO₆ octahedron, angles 84 to 96°]", "O1": "3 Ga at 1.98 Å and 1 Ni at 1.98 Å", "O2": "1 Ni at 1.97 Å and 3 Ga (1 at 1.99 and 2 at 2.01 Å)"}, "shortest_distances_of_other_pairs_Å": {"Ga–Ga": 2.93, "Ni–Ga": 3.36, "Ni–Ni": 3.5}, "lowest_mixture_of_other_formulas": [{"formula": "Ga2O3", "space_group": "C2/m", "share_of_atoms": 0.714, "formation_energy_eV_per_atom": -2.176, "structure_is_from": "the Materials Project"}, {"formula": "NiO", "space_group": "Fm-3m", "share_of_atoms": 0.286, "formation_energy_eV_per_atom": -1.234, "structure_is_from": "the Materials Project"}], "energy_above_that_mixture_meV_per_atom": 53}, "measured": ["Measured on NiGa2O4 (alloy, Fd-3m): band gap 3.8 eV (film, spectroscopic ellipsometry)."], "notes_on_the_results": {"notes": ["The crystal's relaxation began in space group I4_1/amd with 14 atoms in the primitive cell, and didn't keep that symmetry.", "Through its 4 O, Ni shares corners with 12 Ga. Through its 6 O, each Ga shares edges with 6 Ga, and corners with 6 Ni.", "The crystal lies 97 meV per atom above another structure of this formula, one from OQMD in space group P4_122. That structure has a formation energy of −1.951 eV per atom and 10.1 Å³ per atom, and is listed with 28 atoms in its primitive cell. On its own mesh of k-points, that structure's gap is 2.3 eV in r²SCAN+U (a full calculation may find another magnetic order, and a gap that differs by about 1 eV).", "Occupations of the d shells' natural orbitals, out of 1 for each spin, with U = 2.4 eV on Ni: Ni, majority 1.00 × 2, 0.99 × 3 and minority 1.00 × 2, 0.99, 0.11 × 2.", "The electrons with a U may settle in several states, and this is the lowest that a search found in this cell. The orbitals with a U have less symmetry than the starting structure, and the atoms were free to follow."]}, "run_times": {"relaxation_and_ground_state": ["The learned potential PET-OMat, first guess at the structure, which DFT may not use (14 atoms): 8 s on 4 vCPUs (AMD EPYC).", "r²SCAN+U single point (14 atoms, 75 k-points, spin-polarised): 13 s on 4 vCPUs (AMD EPYC).", "r²SCAN+U search for the lowest filling of the orbitals, 3 runs (spin-polarised, light settings): from 1.7 min (14 atoms, 16 k-points) to 2.3 min (28 atoms, 8 k-points) on 4 vCPUs (AMD EPYC), summing to 5.9 min.", "r²SCAN+U single point, 11 runs: from 9 s (14 atoms, 4×4×4 k-mesh, light settings) to 40 s (28 atoms, 24 k-points, spin-polarised, light settings) on 4 vCPUs (AMD EPYC), summing to 3.5 min.", "r²SCAN+U single point, 6 runs (28 atoms, spin-polarised): from 11 s (32 k-points, light settings) to 64 s (150 k-points) on 16 vCPUs (AMD EPYC), summing to 2.2 min.", "r²SCAN+U relaxation (14 atoms, 75 k-points, spin-polarised, 13 steps): 88 s on 4 vCPUs (AMD EPYC).", "r²SCAN+U relaxation, 3 runs (spin-polarised): from 21 s (14 atoms, 300 k-points, 2 steps) to 97 s (28 atoms, 36 k-points, 19 steps) on 16 vCPUs (AMD EPYC), summing to 2.5 min.", "r²SCAN+U single point with band energies, 3 runs (28 atoms, 150 k-points, spin-polarised): from 22 s (bands at 15 k-points) to 38 s (bands at 72 k-points) on 16 vCPUs (AMD EPYC), summing to 82 s.", "Together these used 2.4 vCPU-hours."]}}